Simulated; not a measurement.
{"formula": "Ca2Ag3Zn4Al", "space_group": "P-4m2", "property": "electric field gradients and quadrupole couplings", "method": {"name": "r²SCAN", "program": "dft", "known_error": "In our tests on 74 crystals, 83 quadrupole couplings of various elements lay typically 10% from the measured ones, and within 25% four times in five, though small ones can be far off."}, "notes": ["The gradients are for atoms at rest. Vzz is the tensor's principal value of largest size. A coupling is the size of eQVzz/h, for the isotope's tabulated quadrupole moment Q (Stone, IAEA, INDC(NDS)-0833, 2021). A site's number counts its element's sites in the structure's order."], "caution": "Some of these results are doubtful; see the notes after them.", "structure": {"cell": {"a": 4.143, "c": 11.593}, "sites": [["Ca", "2g", 0, 0.5, 0.2442], ["Ag", "1a", 0, 0, 0], ["Ag", "2g", 0, 0.5, 0.6403], ["Zn", "1c", 0.5, 0.5, 0.5], ["Zn", "1d", 0, 0, 0.5], ["Zn", "2g", 0, 0.5, 0.8613], ["Al", "1b", 0.5, 0.5, 0]], "relaxed_in": "r²SCAN", "starting_structure": "a calculated one from the Alexandria database"}, "values": {"sites": {"Ca": {"Vzz_1e21_V_per_m2": 1.44, "asymmetry": 0.04, "isotope": "43Ca", "quadrupole_coupling_size_MHz": 1.42, "highest_NQR_line_MHz": 0.305}, "Ag1": {"Vzz_1e21_V_per_m2": null}, "Ag2": {"Vzz_1e21_V_per_m2": -6.1, "asymmetry": 0.1}, "Zn1": {"Vzz_1e21_V_per_m2": null}, "Zn2": {"Vzz_1e21_V_per_m2": -0.53, "asymmetry": 0.0, "isotope": "67Zn", "quadrupole_coupling_size_MHz": 1.56, "highest_NQR_line_MHz": 0.468}, "Zn3": {"Vzz_1e21_V_per_m2": -1.98, "asymmetry": 0.69, "isotope": "67Zn", "quadrupole_coupling_size_MHz": 5.85, "highest_NQR_line_MHz": 1.63}, "Al": {"Vzz_1e21_V_per_m2": -1.09, "asymmetry": 0.0, "Vzz_axis": "along c", "isotope": "27Al", "quadrupole_coupling_size_MHz": 3.85, "highest_NQR_line_MHz": 1.15}}}, "ground_state": {"method": "r²SCAN", "program": "dft", "energy_above_hull_meV_per_atom": 60, "magnetic_order": "none"}, "notes_on_the_results": {"notes": ["In 10²¹ V/m², Vzz comes out as +0.11 (asymmetry 0.00) at Ag1 and −0.8 (asymmetry 0.00) at Zn1. That isn't given as a value, since it changes much with the k-points.", "At Al, a coarser mesh of k-points changes the gradient by 9%.", "By Löwdin's projections, Al's p orbital along the axis of Vzz holds 1.10 electrons, and the two across it 0.97 each on average. These counts move charge from anions to cations, so they compare only between sites with like neighbours, and to about 0.03 electron. In our tests an imbalance of under 0.2 electron followed the gradient poorly.", "At Ca, Ag2, Zn2 and Zn3, a coarser mesh of k-points may change the gradient by up to a quarter, or by 0.04 × 10²¹ V/m² where it is small."]}, "run_times": {"this_property": ["r²SCAN single point with electric field gradients, 2 runs (10 atoms): 11 s (968 k-points) and 28 s (1,960 k-points) on 16 vCPUs (AMD EPYC).", "r²SCAN single point (10 atoms, 432 k-points): 32 s on 4 vCPUs (Intel Xeon).", "Together these used 13 vCPU-minutes."]}}